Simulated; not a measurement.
{"formula": "Cu6TaO8", "space_group": "F222", "property": "plasma frequency and Fermi velocity", "method": {"name": "r²SCAN+U (U = 3 eV on Cu)", "program": "The DFT code and BoltzTraP2 26.3.1", "known_error": "In our tests on 28 metals, its plasma frequencies missed the measured ones by 13% in the median and were mostly too high, most of all in the magnets Fe and FeSn, at 1.7 and 2.6 times the measured."}, "notes": ["BoltzTraP2 interpolated the bands from 476 irreducible k-points. The sums over the Fermi surface are at 300 K, without spin–orbit coupling. The plasma frequency is Drude's, unscreened. All electrons are taken to have one mean free path λ, which isn't calculated. Correlations that make electrons heavier are left out.", "These figures depend on the U, and this method can leave a real Mott insulator metallic.", "These are the figures of the magnetic order that is given, and can change much with that order.", "The remaining notes are on the crystal's structure and ground state.", "r²SCAN+U can choose the wrong magnetic order, or give one to a crystal that really has none."], "caution": "Some of these results are doubtful; see the notes after them.", "structure": {"cell": {"a": 8.992, "b": 9.188, "c": 9.224}, "sites": [["Cu", "8e", 0.2799, 0, 0], ["Cu", "8f", 0, 0.2485, 0], ["Cu", "8g", 0, 0, 0.2244], ["Ta", "4c", 0.25, 0.25, 0.25], ["O", "16k", 0.0959, 0.119, 0.3651], ["O", "16k", 0.1315, 0.1151, 0.1008]], "relaxed_in": "r²SCAN+U (U = 3 eV on Cu)", "starting_structure": "a calculated one from the Alexandria database"}, "values": {"plasma_frequency_eV": 0.35, "rms_fermi_velocity_1e5_m_per_s": 1.26, "resistivity_times_mean_free_path_1e-16_ohm_m2": 526, "lowest_plasma_frequency_eV": 0.27, "highest_plasma_frequency_eV": 0.4, "resistivity_times_mean_free_path_along_best_axis_1e-16_ohm_m2": 405, "resistivity_times_mean_free_path_along_worst_axis_1e-16_ohm_m2": 750, "spin_polarisation_of_current_percent": -60}, "ground_state": {"method": "r²SCAN+U", "program": "dft", "energy_above_hull_meV_per_atom": 136, "magnetic_order": "ferrimagnetic", "kind_of_order_is_decided_in_this_method": false}, "notes_on_the_results": {"notes": ["The plasma frequency is 0.40 eV along a, 0.37 along c and 0.27 along b, with a root mean square of 0.35.", "The resistivity times λ is 405 × 10⁻¹⁶ Ω m² along a, 528 along c and 750 along b, with a harmonic mean of 526.", "The mean plasma frequency is 0.16 eV for the majority spin and 0.31 eV for the minority spin, which add in squares. In these sums the two spins have 0.01 and 0.03 states per eV and atom, with root-mean-square velocities of 0.97 and 1.38 × 10⁵ m/s. With one relaxation time, the current's spin polarisation is 60%, in favour of the minority spin.", "In this method it has few carriers, whose number rests on a slight overlap of the bands, so these figures are only rough.", "The remaining notes are on the crystal's structure and ground state.", "The crystal's relaxation began in space group Fm-3m with 15 atoms in the primitive cell, and didn't keep that symmetry.", "The magnetic order is undecided, since the lowest states are too close to rank with confidence.", "The crystal comes out as a metal with its U, which suits insulators: a U favours moments, and an order of charges or orbitals that would open a gap can be missed."]}, "run_times": {"this_property": ["r²SCAN+U single point with band energies, 5 runs (15 atoms, 8×8×8 k-mesh, spin-polarised): from 40 s (bands at 171 k-points) to 97 s (bands at 320 k-points) on 16 vCPUs (AMD EPYC), summing to 6.0 min.", "BoltzTraP2, band interpolation and Boltzmann transport, 3 runs (15 atoms, 5 bands): from 4 s (171 irreducible k-points) to 5 s (476 irreducible k-points) on 4 vCPUs (AMD EPYC), summing to 14 s.", "Together these used 97 vCPU-minutes."]}}